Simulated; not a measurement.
{"formula": "SrNi3Ge2", "space_group": "P6_3/mmc", "property": "orbital make-up of the electronic states", "method": {"name": "r²SCAN, with Löwdin's projections of the states", "program": "our DFT code", "known_error": "In our tests on 61 crystals, our DFT code and VASP agreed within 0.05 eV on a centre and 1 point on a share nine times in ten, but another choice of orbitals often changes a share by 10 to 60% of itself, and typically moves a centre by 0.1 eV, or by 0.3 for an early metal's d and 0.7 for a metal's p."}, "notes": ["Our DFT code projects the states on free atoms' orbitals, made orthogonal by Löwdin's method, and our own script averages over energy, so counts and shares are approximate.", "A shell's centre is the mean energy of the middle 80% of its filled states, over all its element's atoms, and its marks are the means around their 10% and 90% points. Its count includes its share of the bonds, so a formally empty shell has one too.", "Energies are from the Fermi level, and states are counted down to −12 eV, or −17 for Ge 4s and Ge 4p. A shell may have gaps between its marks, so its centre is a mean and needn't be a level. Weight in a distant band can pull a mark far out, and the centre too.", "Densities of states are of both spins, and are converged to about 5%, except beside narrow peaks and in dips. Those at the Fermi level are averaged over about 0.1 eV, so beside a steep edge they take in its tail.", "The rest of the states lies in shells that aren't named, such as most elements' outer s, or in no orbital, as between the atoms. Most metals' empty p shells aren't projected on, so their neighbours' counts and shares take in part of that weight.", "The empty d shell of Sr is projected on for the shares, and not for the counts.", "The d shell of Sr is wide enough to take in part of the neighbours' states, so its weight at the Fermi level can be too high."], "values": {"filled_shells": {"Ni 3d": {"electrons_per_atom": 8.9, "centre_eV": -1.93, "lower_mark_eV": -3.6, "upper_mark_eV": -0.8}, "Ge 4s": {"electrons_per_atom": 1.6, "centre_eV": -9.07, "lower_mark_eV": -10.7, "upper_mark_eV": -4.6}, "Ge 4p": {"electrons_per_atom": 3.4, "centre_eV": -3.33, "lower_mark_eV": -5.4, "upper_mark_eV": -0.8}}, "states_at_the_fermi_level_per_eV_per_atom": 0.43, "mean_states_per_eV_per_atom_in_ranges_from_the_fermi_level": {"−1.5 to 0 eV": 1.26, "−0.3 to 0 eV": 0.54, "0 to 0.3 eV": 0.44, "0 to 1.5 eV": 0.42}, "shares_at_the_fermi_level_percent": {"Ni 3d": 60, "Ge 4p": 20, "Sr 4d": 11, "Ge 4s": 3, "the rest": 6}, "states_at_the_fermi_level_per_eV_per_atom_of_its_element": {"Sr 4d": 0.28, "Ni 3d": 0.51, "Ge 4s": 0.032, "Ge 4p": 0.25}}, "structure": {"cell": {"a": 4.017, "c": 14.233}, "sites": [["Sr", "2b", 0, 0, 0.25], ["Ni", "2a", 0, 0, 0], ["Ni", "4f", "1/3", "2/3", 0.0709], ["Ge", "4f", "1/3", "2/3", 0.595]], "relaxed_in": "r²SCAN", "starting_structure": "a calculated one from the Materials Project"}, "ground_state": {"method": "r²SCAN", "program": "our DFT code", "energy_above_hull_meV_per_atom": 4, "magnetic_order": "none"}, "notes_on_the_results": {"notes": ["Within 1.5 eV of the Fermi level the density of states, per eV and atom and averaged over about 0.1 eV, is highest (3.00) at −1.00 eV. It stays above half of that from −1.28 to −0.88 eV. Within 1.5 eV of the Fermi level it is lowest (0.32) at the upper end of that range."]}, "run_times": {"this_property": ["Our DFT code, r²SCAN single point with density of states, 2 runs (12 atoms, 300 k-points, 1,805-point k-mesh for the density of states): 17 to 18 s each on 16 vCPUs (AMD EPYC).", "Of these, the runs added for the analysis of the shells (methods run: r²SCAN) used 4.8 vCPU-minutes.", "Of these, the runs added for the analysis of the Fermi level (methods run: r²SCAN) used 4.5 vCPU-minutes.", "A calculation may also rest on runs that weren't added for it."]}}